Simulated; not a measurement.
{"formula": "CdBeTe2", "space_group": "I-42d", "property": "point defect", "of": {"defect": "interstitial Be"}, "method": {"name": "DD-RSH-CAM supercell at one k-point, with the atoms held where r²SCAN+rVV10 left them after a search in PBEsol, and corrected for its size", "program": "VASP 6.6.1, with our DFT code for the band gap and the permittivities, and pydefect 0.10.1 for the correction"}, "notes": ["Charges from +2 to −4 were calculated, in a supercell of 48 atoms whose images lie 11.4 Å apart. There, at one mean-value k-point, away from Γ, VASP relaxed 15 defect structures with PBEsol, and then, with r²SCAN+rVV10, the best at each charge that the defect held. A relaxation stops, often at its first step in the second functional, once it is predicted to gain under 4 meV more in the first or 8 meV in the second, and that gain is counted. One that runs out of steps may have up to 50 meV left. The size correction (after Kumagai and Oba) uses a static permittivity of 9.6 to 10.0 by axis.", "VASP then ran DD-RSH-CAM on seven of the defect's structures and on the perfect cell, with the atoms held. Those are the states that were stable in r²SCAN or might become so, and the hybrid hasn't tested any other charge. The valence-band top is the perfect cell's highest level, moved by r²SCAN's step from its k-point to the true top, and the gap of 3.0 eV is DD-RSH-CAM's by our DFT code. These values leave out spin–orbit coupling, which narrows the ground state's gap by 0.26 eV. DD-RSH-CAM's share of exact exchange falls from 100% at short range to 14% at long range, which is the inverse of the crystal's electronic permittivity, and is half way between at 0.4 Å.", "Each charge's spin was chosen at a k-point that splits degenerate levels, and in PBEsol unless another came close there, so a higher one may be the true one. Only its likeliest places were calculated, so a lower one may have been missed. Only the nearest neighbours are listed, so longer bonds may be left out.", "The remaining notes are on the crystal's structure and ground state.", "The gap in r²SCAN+rVV10 is typically 20 to 30% too narrow, by our tests.", "With spin–orbit coupling a gap in r²SCAN+rVV10 is usually too narrow, so it needn't be nearer the real one than the gap without."], "caution": "Some of these results are doubtful; see the notes after them.", "values": {"host_band_gap_eV": 3.01, "stable_charges": [2, 0, -1, -2, -3], "further_charges_may_be_stable": true, "transition_levels": [{"charges": "+2/0", "above_valence_band_eV": 1.68, "below_conduction_band_eV": 1.33}, {"charges": "0/-1", "above_valence_band_eV": 2.44, "below_conduction_band_eV": 0.57}, {"charges": "-1/-2", "above_valence_band_eV": 2.73, "below_conduction_band_eV": 0.28}, {"charges": "-2/-3", "above_valence_band_eV": 2.95, "below_conduction_band_eV": 0.06}]}, "structure": {"cell": {"a": 6.141, "c": 11.774}, "sites": [["Cd", "4a", 0, 0, 0], ["Be", "4b", 0, 0, 0.5], ["Te", "8d", 0.3002, 0.25, 0.125]], "relaxed_in": "r²SCAN+rVV10", "starting_structure": "a calculated one from the Alexandria database"}, "ground_state": {"method": "r²SCAN+rVV10", "program": "our DFT code", "energy_above_hull_meV_per_atom": 18, "magnetic_order": "none"}, "notes_on_the_results": {"notes": ["As the Fermi level rises through the gap, the defect's charge goes from +2 to 0, then −1, then −2, then −3. (+2/0) lies 1.68 eV above the valence-band top and 1.33 eV below the conduction-band bottom. It takes more than one electron at once, but there the charge +1 lies 0.03 eV higher, so near that a negative U isn't shown. (0/−1) lies 2.44 eV above the valence-band top and 0.57 eV below the conduction-band bottom. (−1/−2) lies 2.73 eV above the valence-band top and 0.28 eV below the conduction-band bottom. (−2/−3) lies 2.95 eV above the valence-band top and 0.06 eV below the conduction-band bottom.", "Counting from the valence-band top, the study from r²SCAN+rVV10's energies, in HSE06's gap of 2.7 eV, has (+2/0) at 1.45 eV; (0/−1) at 2.17 eV; (−1/−2) at 2.47 eV. That puts (+2/0) 1.28 eV, (0/−1) 0.56 eV and (−1/−2) 0.26 eV below HSE06's conduction-band bottom.", "At a charge of +2, it has 4 Te at 2.52 to 2.60 Å and 1 Cd at 2.99 Å. At a charge of 0, it has 2 Cd at 2.39 to 2.55 Å, 3 Te at 2.49 to 2.55 Å and 2 Be at 2.59 to 2.68 Å, and one Cd atom has moved 1.3 Å towards it. At a charge of −1, with one unpaired electron and 47% of the atoms' spin on one Be and one Cd, it has 2 Cd at 2.39 Å, 2 Te at 2.43 Å and 1 Be at 2.77 Å, and one Cd atom has moved 1.3 Å towards it. At a charge of −2, it has 2 Cd at 2.38 to 2.45 Å and 3 Te at 2.46 to 2.50 Å, and 2 Cd atoms have moved 1.2 to 1.3 Å off their sites. At a charge of −3, with one unpaired electron and 56% of the atoms' spin on one Be, one Te and one Cd, it has 2 Be at 2.08 to 2.37 Å, 2 Te at 2.35 to 2.50 Å and 2 Cd at 2.40 to 2.59 Å, and one Be atom has moved 1.6 Å towards it.", "At a charge of −2 and −4 at least one starting structure didn't settle, or rearranged the whole cell, and is left out. That near the conduction-band bottom, and at so high a charge, (−1/−2) and (−2/−3) may not lie in the gap at all, given the error of the correction for the cell's size. At a charge of −1 or −2 or −3 the defect has more electrons than its kind usually holds. The extra electrons may be trapped on the host's atoms beside it, and no run shows whether they would be lower if trapped far away.", "The charge −2 is stable by only 0.11 eV, which is within this method's error, so it may not be stable at all."], "on_the_method": {"known_error": "This sort of defect wasn't checked systematically, but donors' levels deeper than 0.1 eV were 0.4 eV from measured ones on average, and anion vacancies' 0.2 eV."}}, "run_times": {"this_property": ["Our DFT code, r²SCAN DFPT permittivity and Born charges with their ground state (8 atoms, 75 k-points, further k-points of its own for the field's response): 21 s on 16 vCPUs (AMD EPYC).", "Our DFT code, RPA@r²SCAN dielectric matrix at one q-point with its ground state (8 atoms, 4 k-points, 926 empty bands, 150 eV screening cutoff): 20 s on 16 vCPUs (AMD EPYC).", "Our DFT code, DD-RSH-CAM single point (8 atoms, 75 k-points): 44 s on 16 vCPUs (AMD EPYC).", "Our DFT code, DD-RSH-CAM's screened stand-in single point with band energies (8 atoms, 75 k-points, bands at 3 k-points): 1.7 min on 16 vCPUs (AMD EPYC).", "Our DFT code, r²SCAN single point, 2 runs (8 atoms): 7 s (75 k-points) and 13 s (200 k-points) on 4 vCPUs (AMD EPYC).", "Our DFT code, r²SCAN single point with band energies, 3 runs (8 atoms, 75 k-points): from 10 s (bands at 9 k-points) to 19 s (bands at 49 k-points) on 4 vCPUs (AMD EPYC), summing to 39 s.", "Our DFT code, HSE06 single point with band energies (8 atoms, 75 k-points, bands at 3 k-points): 84 s on 16 vCPUs (AMD EPYC).", "Our DFT code, r²SCAN single point with band energies (8 atoms, 5×5×5 k-mesh, bands at 4 k-points): 8 s on 4 vCPUs (AMD EPYC).", "Our DFT code, r²SCAN DFPT Γ-point phonons, permittivity and Born charges with their ground state (8 atoms, 75 k-points, further k-points of its own for the field's response): 38 s on 16 vCPUs (AMD EPYC).", "pydefect, finite-size charge corrections, 25 runs: 2 to 3 s each on 4 vCPUs (Intel Xeon), summing to 55 s.", "Its runs, timed or not, include those on the perfect crystal, and the semilocal search for the defect's structures."]}}